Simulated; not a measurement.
{"formula": "InSeBr", "space_group": "C2/m", "property": "spin–orbit splittings at the band edges", "method": {"name": "r²SCAN with spin–orbit coupling", "program": "dft", "known_error": "In our tests on 11 semiconductors with no atom heavier than tellurium, r²SCAN's split-off energies were typically 5% under the measured ones (in Carrier and Wei, arXiv:cond-mat/0403409), while its gaps are usually too narrow, and its spin splittings have had only one test against measurement (Sakano et al., arXiv:1205.3005)."}, "notes": ["The bands, and so the gap, were made self-consistent with spin–orbit coupling, with no atom moved.", "The crystal has an inversion, which with time reversal keeps every level twofold, so no band's spins are split.", "The remaining notes are on the crystal's structure and ground state.", "The gap in r²SCAN+rVV10 is typically 20 to 30% too narrow, by our tests."], "structure": {"cell": {"a": 14.389, "b": 4.136, "c": 7.283, "beta": 121.26}, "sites": [["In", "4i", 0.141, 0, 0.4826], ["Se", "4i", 0.3638, 0, 0.739], ["Br", "4i", 0.1031, 0, 0.7888]], "relaxed_in": "r²SCAN+rVV10", "starting_structure": "a calculated one from the Open Quantum Materials Database"}, "values": {"r²SCAN_gap_without_the_coupling_eV": 1.8, "r²SCAN_gap_with_the_coupling_eV": 1.78, "valence_top_at": "Γ", "conduction_bottom_at": "Γ", "valence_spin_splitting_meV": 0, "valence_spin_splitting_coefficient_α_eV_Å": 0, "conduction_spin_splitting_meV": 0, "conduction_spin_splitting_coefficient_α_eV_Å": 0}, "ground_state": {"method": "r²SCAN+rVV10", "program": "dft", "energy_above_hull_meV_per_atom": 46, "magnetic_order": "none"}, "notes_on_the_results": {"notes": ["Without the coupling, neither edge is a threefold level that lies clear of the other bands, so no split-off energy is given.", "The remaining notes are on the crystal's structure and ground state.", "The crystal lies 46 meV per atom above another structure of this formula, one built by analogy with a form of InTeBr, in space group P2_1/c."]}, "run_times": {"this_property": ["r²SCAN single point, 2 runs (6 atoms): 7 s (48 k-points) and 15 s (225 k-points) on 4 vCPUs (Intel Xeon).", "r²SCAN single point with band energies, 2 runs (6 atoms, 48 k-points): 13 s (bands at 26 k-points) and 20 s (bands at 105 k-points) on 4 vCPUs (Intel Xeon).", "r²SCAN+SOC single point with band energies (6 atoms, 48 k-points, with a search for the band edges over many further k-points): 7 s on 16 vCPUs (Intel Xeon).", "Together these used 5.5 vCPU-minutes."]}}